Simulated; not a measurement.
{"formula": "Ca2Ir2In3Al", "space_group": "Cm", "property": "optical response and colour of a metal", "method": {"name": "r²SCAN", "program": "dft", "known_error": "In our tests on 21 metals, its reflectance near 633 nm missed the measured one by 4 percentage points in the median, but by 19 to 28 in copper, TiN and AuAl₂, and in an earlier test by 38 in VN."}, "notes": ["The spectrum is that of independent particles, without local fields or spin–orbit coupling. The free electrons' damping isn't calculated, but taken as 0.1 eV. The transitions between bands are smeared by 0.1 eV, and their lifetimes, which would smooth peaks and dips, are left out.", "A reflectance is a flat surface's at normal incidence, and the colour is that of its mirror reflection in daylight. They and ε are means over polarisations. The film is free-standing and has that mean ε, and the sunlight is AM1.5G. The sphere is far smaller than the wavelength, and a value for a range is a mean over photon energy. The dip is the lowest clear local minimum from 390 to 750 nm, and its place is only rough.", "The lowest plasmon is taken as the first energy at which ε₁ rises through zero with an ε₂ under 2, or under 5 if that zero is sharp. The strongest peak of energy loss can lie far higher. Over 8 eV ε₁ often grazes zero, so the plasmon can be many eV wide, and another zero could have counted. Its energy hasn't been tested against measurement."], "values": {"unscreened_plasma_energy_of_free_electrons_eV": 4.32, "least_unscreened_plasma_energy_over_polarisations_eV": 2.8, "polarisation_of_plasmon_and_onset": "in the direction in which the crystal conducts best", "lowest_plasmon_eV": 13.21, "interband_onset_eV": null, "reflectance_percent": {"450 nm": 46, "550 nm": 50, "633 nm": 51, "650 nm": 52}, "permittivity_at_633_nm": {"ε1": -2.1, "ε2": 15}, "dip_in_reflectance": {"wavelength_nm": 450, "reflectance_percent": 46}, "interband_ε2": {"0.5 eV": 52, "0.75 eV": 34, "1 eV": 27, "1.25 eV": 22, "1.5 eV": 16, "2 eV": 14, "3 eV": 13, "5 eV": 5.3}, "plasmonic_quality_−ε1/ε2_at_633_nm": 0.14, "colour_CIELAB": {"L*": 76, "a*": 1, "b*": 3, "C*": 3}, "sunlight_absorbed_by_an_opaque_piece_percent": 42, "daylight_through_a_10_nm_film_percent": 33, "width_of_hyperbolic_range_eV": 0.0, "absorption_of_a_small_sphere_in_water_um2_per_um3": {"400 to 700 nm": 19, "700 to 1350 nm": 6.4}, "mean_interband_ε2_from_800_to_2500_nm": 28}, "structure": {"cell": {"a": 10.558, "b": 4.201, "c": 7.814, "beta": 90.38}, "sites": [["Ca", "2a", 0, 0, 0], ["Ca", "2a", 0.1275, 0, 0.5202], ["Ir", "2a", 0.2745, 0, 0.9866], ["Ir", "2a", 0.8372, 0, 0.5115], ["In", "2a", 0.4091, 0, 0.3017], ["In", "2a", 0.4213, 0, 0.7027], ["In", "2a", 0.7042, 0, 0.2014], ["Al", "2a", 0.7317, 0, 0.8108]], "relaxed_in": "r²SCAN", "starting_structure": "a calculated one from the Open Quantum Materials Database"}, "ground_state": {"method": "r²SCAN", "program": "dft", "energy_above_hull_meV_per_atom": 99, "magnetic_order": "none"}, "notes_on_the_results": {"notes": ["The free electrons' plasma energy is 4.32 eV (5.0 along b, 4.8 along c and 2.8 along a). The plasmon is given for light polarised in the direction in which the crystal conducts best. That polarisation's ε₁ first rises through zero at 5.81 eV, but with an ε₂ of 4.6 that is too damped to count as a plasmon. With such a loss a zero counts only if its width is under a fifth of its energy, and this one's width is 3.72 eV. The lowest zero that is sharp, or has little loss, is the plasmon at 13.21 eV.", "For light polarised in the direction in which the crystal conducts best, the ε₂ of the transitions between bands is already over 1 at 0.3 eV, the lowest energy that is looked at, so no onset is given. A clear window, in which it stays under 1 just above the plasmon, is looked for only where the plasmon lies under 5 eV.", "At 633 nm, by axis, ε is −4.8 + 21i along b, −4.0 + 11i at 4° from c and 2.3 + 13i nearly perpendicular to the bc plane. Depending on the polarisation, the reflectance runs from 43 to 59%, a contrast of 16 points.", "The absorption of a small sphere of it in water has no strong, clear peak between 0.5 and 5 eV, but rises to 83 μm² per μm³ by 5 eV. The sphere's plasmon needs ε₁ near −3.5 and a small ε₂.", "From 1.55 eV to 3.52 eV, ε₁ is negative for one polarisation and positive for another, and that is the widest of several such stretches. But to count as hyperbolic it has to be larger in size than ε₂ in both, and no such range is 0.05 eV wide. Within that stretch it comes nearest at 2.24 eV, where ε is −5.9 + 14i along b and 5.3 + 12i along a."]}, "run_times": {"this_property": ["r²SCAN single point with independent-particle optics (8 atoms, 320 k-points, 80-point k-mesh for the optics, 120 bands, k·p interpolation between the k-points): 1.9 min on 4 vCPUs (AMD EPYC)."]}}